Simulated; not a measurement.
{"formula": "Ba4RhO2", "space_group": "Cmcm", "property": "orbital make-up of the electronic states", "method": {"name": "r²SCAN+rVV10, with Löwdin's projections of the states", "program": "our DFT code", "known_error": "In our tests on 61 crystals, our DFT code and VASP agreed within 0.05 eV on a centre and 1 point on a share nine times in ten, but another choice of orbitals often changes a share by 10 to 60% of itself, and typically moves a centre by 0.1 eV, or by 0.3 for an early metal's d and 0.7 for a metal's p."}, "notes": ["Our DFT code projects the states on free atoms' orbitals, made orthogonal by Löwdin's method, and our own script averages over energy, so counts and shares are approximate.", "A shell's centre is the mean energy of the middle 80% of its filled states, over all its element's atoms, and its marks are the means around their 10% and 90% points. Its count includes its share of the bonds, so a formally empty shell has one too.", "What a shell has below the lowest energy that is counted, as in the 2s bands of N, O and F, is left out, so its count can be short.", "Energies are from the Fermi level, and states are counted down to −12 eV, or −17 for Ba 5p. A shell may have gaps between its marks, so its centre is a mean and needn't be a level. Weight in a distant band can pull a mark far out, and the centre too.", "Densities of states are of both spins, and are converged to about 5%, except beside narrow peaks and in dips. Those at the Fermi level are averaged over about 0.1 eV, so beside a steep edge they take in its tail.", "The rest of the states lies in shells that aren't named, such as most elements' outer s, or in no orbital, as between the atoms. Most metals' empty p shells aren't projected on, so their neighbours' counts and shares take in part of that weight.", "The empty d shell of Ba is projected on for the shares, and not for the counts.", "The d shell of Ba is wide enough to take in part of the neighbours' states, so its weight at the Fermi level can be too high.", "These states are calculated without spin–orbit coupling, which would split Ba 5p."], "values": {"filled_shells": {"Ba 5p": {"electrons_per_atom": 5.9, "centre_eV": -14.01, "lower_mark_eV": -14.7, "upper_mark_eV": -13.5}, "Rh 4d": {"electrons_per_atom": 9.0, "centre_eV": -1.98, "lower_mark_eV": -2.4, "upper_mark_eV": -1.7}, "O 2p": {"electrons_per_atom": 5.3, "centre_eV": -3.81, "lower_mark_eV": -4.3, "upper_mark_eV": -3.4}}, "states_at_the_fermi_level_per_eV_per_atom": 0.41, "mean_states_per_eV_per_atom_in_ranges_from_the_fermi_level": {"−1.5 to 0 eV": 0.16, "−0.3 to 0 eV": 0.32, "0 to 0.3 eV": 0.61, "0 to 1.5 eV": 0.75}, "shares_at_the_fermi_level_percent": {"Ba 5d": 66, "Rh 4d": 5, "O 2p": 4, "the rest": 25}, "states_at_the_fermi_level_per_eV_per_atom_of_its_element": {"Ba 5d": 0.48, "Rh 4d": 0.15, "O 2p": 0.055}}, "structure": {"cell": {"a": 4.1, "b": 13.259, "c": 13.271}, "sites": [["Ba", "4a", 0, 0, 0], ["Ba", "4c", 0, 0.4358, 0.25], ["Ba", "8f", 0, 0.2756, 0.6124], ["Rh", "4c", 0, 0.1011, 0.25], ["O", "8f", 0, 0.3692, 0.054]], "relaxed_in": "r²SCAN+rVV10", "starting_structure": "a calculated one from the Alexandria database"}, "ground_state": {"method": "r²SCAN+rVV10", "program": "our DFT code", "energy_above_hull_meV_per_atom": 92, "magnetic_order": "none"}, "notes_on_the_results": {"notes": ["Within 1.5 eV of the Fermi level the density of states, per eV and atom and averaged over about 0.1 eV, is highest (0.88) at +0.90 eV. Unaveraged, it is under 0.002, as in a gap or a very light band, from about −1.14 to −0.59 eV."]}, "run_times": {"this_property": ["Our DFT code, r²SCAN+rVV10 single point with density of states, 2 runs (14 atoms, 243 k-points, 1,445-point k-mesh for the density of states): 71 to 74 s each on 16 vCPUs (Intel Xeon).", "Of these, the runs added for the analysis of the shells (methods run: r²SCAN+rVV10) used 20 vCPU-minutes.", "Of these, the runs added for the analysis of the Fermi level (methods run: r²SCAN+rVV10) used 19 vCPU-minutes.", "A calculation may also rest on runs that weren't added for it."]}}